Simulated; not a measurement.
{"formula": "C6H6Au2N4Sn", "space_group": "C2/c", "property": "refractive index and optical absorption", "method": {"name": "r²SCAN+rVV10 by independent particles, moved to HSE06's gap, without excitons, local fields, phonons or spin–orbit coupling", "program": "dft", "known_error": "In our tests on 54 crystals with direct gaps over 1.2 eV, it missed the refractive index measured below the gap by 3% on average, while Abbe numbers were about a quarter too high, and absorption near the edge was often only half the measured."}, "notes": ["Local fields, which are strong in a molecule or a molecular ion, would lower the index most along its bonds, and can halve the birefringence. If p, d or f levels of Au form a band edge, spin–orbit coupling mixes them, which can shrink the spread between polarisations.", "The onsets share the error of HSE06's gap. In our tests on 150 semiconductors to which it gave 1 to 4 eV, HSE06 missed the measured gap by 0.3 eV on average, and was up to about 1 eV too narrow in ionic ones.", "Coordinates of k are in the reciprocal axes of the conventional cell.", "The remaining notes are on the crystal's structure and ground state.", "The gap in r²SCAN+rVV10 is typically 20 to 30% too narrow, by our tests.", "With spin–orbit coupling a gap in r²SCAN+rVV10 is usually too narrow, so it needn't be nearer the real one than the gap without."], "caution": "Some of these results are doubtful; see the notes after them.", "values": {"refractive_index_at_long_wavelengths": 1.87, "electronic_permittivity": 3.49, "refractive_index_at_589_nm": 1.98, "refractive_index_at_589_nm_by_polarisation": {"along b": 1.86, "at 5° from a": 1.97, "nearly perpendicular to the ab plane": 2.1}, "birefringence_at_long_wavelengths": 0.177, "birefringence_at_589_nm": 0.243, "abbe_number": 6.1, "onset_of_direct_absorption_at_1_per_μm_eV": 2.8, "onset_above_band_gap_eV": 0.02, "onset_of_direct_absorption_at_10_per_μm_eV": 2.81, "direct_absorption_at_589_nm_per_μm": 0, "efficiency_of_an_ideal_solar_cell_0.5_μm_thick_by_direct_absorption_percent": 7.1}, "structure": {"cell": {"a": 18.242, "b": 10.605, "c": 6.318, "beta": 109.47}, "sites": [["Au", "4a", 0, 0, 0], ["Au", "4e", 0, 0.2672, 0.25], ["Sn", "4c", 0.25, 0.25, 0], ["C", "8f", 0.099, 0.2727, 0.5014], ["C", "8f", 0.1055, 0.0674, 0.0537], ["C", "8f", 0.196, 0.3946, 0.1241], ["N", "8f", 0.1573, 0.2749, 0.6496], ["N", "8f", 0.1665, 0.1104, 0.0819], ["H", "8f", 0.1341, 0.3943, 1.0282], ["H", "8f", 0.2053, 0.3746, 0.3], ["H", "8f", 0.222, 0.4847, 0.1074]], "relaxed_in": "r²SCAN+rVV10", "starting_structure": "a measured one from the Crystallography Open Database"}, "ground_state": {"method": "r²SCAN+rVV10", "program": "dft", "energy_above_hull_meV_per_atom": 332, "magnetic_order": "none"}, "notes_on_the_results": {"notes": ["Every transition is moved up by 0.57 eV, which makes the least direct gap 2.80 eV, as in HSE06. That is also its band gap, to within 0.02 eV.", "The transition across r²SCAN+rVV10's least direct gap, at a point near k = (0, 0.39, 0), is allowed: its Kane energy 2|p|²/m is 3.17 eV, as a mean over polarisations.", "Some polarisation reaches 1 per μm at 2.80 eV, and at 4.06 eV all of them do, a spread of 1.26 eV. The first polarisation lies along c and the last perpendicular to the bc plane, 87° apart.", "Up to 10 eV, the mean ε₂, smoothed by 0.1 eV, has 5 peaks, of which the lowest in energy and the most prominent are 2.1 at 2.9 eV, 2.5 at 4.3 eV, 3.2 at 7.3 eV and 3.4 at 7.9 eV.", "Sunlight (AM1.5G) offers 3.3 mA/cm² above the band gap of 2.78 eV, of which a film 500 nm thick on a mirror, with no reflection at its front, absorbs 3.1. With only the radiative loss of a perfect absorber with that gap, a film's efficiency would be 7.1%.", "Spin–orbit coupling, which is left out, narrows the least direct gap by 0.18 eV, and may move the onsets by as much. The Abbe number would be lower, with the edge so near to blue light.", "The remaining notes are on the crystal's structure and ground state.", "Its volume ends 7% smaller than in the measured structure from which it began."]}, "run_times": {"this_property": ["HSE06 single point with band energies (38 atoms, 30 k-points, bands at 3 k-points): 51 s on 32 vCPUs (AMD EPYC).", "r²SCAN+rVV10 single point with independent-particle optics, 2 runs (38 atoms, 36 k-points): 31 s (1 k-point for the optics, 55 empty bands) and 8.0 min (120 empty bands, k·p interpolation between the k-points) on 16 vCPUs (AMD EPYC).", "Together these used 2.7 vCPU-hours."]}}